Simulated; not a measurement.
{"material": "amorphous Si₀.₈Hf₀.₂O₂ on monolayer MoS₂", "family": "amorphous insulators on monolayer channels", "design": {"channel": "MoS2", "host": "Si", "guest": "Hf", "share": 0.2, "nitrogen": 0}, "what": "one cell of amorphous Si₀.₈Hf₀.₂O₂", "formula": "Hf7O70Si28", "method": "Quenched from the melt with the learned potential PET-MAD, which also gave the vibrations, and relaxed with its cell in r²SCAN (our DFT code). The gap with vibrations is from one snapshot, so its difference from the gap at rest is noisy. A gap is at Γ. It passes over one filled level for every 20 anions, and up to as many empty ones that are spread over fewer than ten atoms. The optical permittivity is from r²SCAN in VASP.", "check_against_measurements": {"summary": "This method failed its check, against 20 barriers for holes by photoemission on MoS₂ and WS₂ of one or more layers. A change of insulator was 1.31 eV off (root mean square), where 0.5 was allowed and predicting no change gives 1.28. The values were 1.0 eV off, and the worst, one each of TiO₂ and ZnO, 2.5 eV. Three changes of channel on silica were 0.95 eV off, against 0.57. Six conduction edges by internal photoemission were from 0.4 eV too low to 1.4 eV too high. These figures are from before hydrogen was tethered to the anions in the melt. The channel's gap, which the barrier for electrons subtracts, is unchecked, as are the density, the permittivity and the bonds.", "properties": {}}, "caveats": ["By our own rule, a cell is partly crystallised if its cations' strongest Bragg peak is over half a perfect crystal's. Glassy ones have 0.15 to 0.4 of it, and some lie between.", "The hybrid's gaps of these glasses can miss those of real films by about 2 eV either way. Silica's is 9.9 eV against a measured 8.9 (Afanas'ev and Stesmans, 2000)."], "quench_ps": 13.8, "partly_crystallised": false, "density_g_cm3": 3.282, "optical_permittivity_zz": 2.362, "gap_ev": {"r2scan": 5.658, "hse06": 6.757, "dielectric_dependent_pbe0": 9.243, "dielectric_dependent_pbe0_with_vibrations": 8.845}, "cations": {"Hf": {"anions_around": 5.286, "median_bond_angstrom": 1.997}, "Si": {"anions_around": 4.0, "median_bond_angstrom": 1.62}}, "largest_force_left_ev_angstrom": 0.032, "structure_from_learned_potential": {"lattice_angstrom": [[11.654, 0.0, 0.0], [0.0, 11.654, 0.0], [0.0, 0.0, 11.654]], "sites_fractional": [["O", 0.8695, 0.2521, 0.3817], ["Hf", 0.784, 0.3652, 0.4662], ["Si", 0.6401, 0.9082, 0.2514], ["O", 0.2505, 0.3585, 0.2504], ["Si", 0.1571, 0.6239, 0.5197], ["Si", 0.9399, 0.1773, 0.2919], ["O", 0.1074, 0.9142, 0.2211], ["O", 0.5419, 0.827, 0.5555], ["O", 0.513, 0.0904, 0.0572], ["O", 0.3773, 0.1251, 0.2337], ["O", 0.6927, 0.4561, 0.3473], ["O", 0.9688, 0.9882, 0.8004], ["O", 0.933, 0.956, 0.0858], ["Si", 0.499, 0.2187, 0.0019], ["O", 0.9777, 0.2117, 0.9497], ["Si", 0.275, 0.8914, 0.9761], ["Hf", 0.8511, 0.8096, 0.517], ["Si", 0.2955, 0.6219, 0.9216], ["Hf", 0.6808, 0.6284, 0.2564], ["Si", 0.3231, 0.2353, 0.6189], ["O", 0.559, 0.055, 0.5361], ["O", 0.9835, 0.8293, 0.3848], ["O", 0.1066, 0.3918, 0.9183], ["O", 0.666, 0.9136, 0.3883], ["O", 0.605, 0.2646, 0.925], ["Si", 0.0859, 0.4948, 0.0094], ["Si", 0.2658, 0.8304, 0.6471], ["O", 0.3065, 0.9898, 0.8817], ["O", 0.2998, 0.9507, 0.5848], ["Si", 0.3018, 0.4862, 0.6836], ["O", 0.1156, 0.6273, 0.3872], ["O", 0.1911, 0.584, 0.0053], ["O", 0.0578, 0.247, 0.2715], ["O", 0.3843, 0.2083, 0.9241], ["O", 0.0975, 0.0439, 0.6287], ["Si", 0.0542, 0.9445, 0.3453], ["O", 0.1365, 0.8877, 0.002], ["Si", 0.0491, 0.9341, 0.702], ["Si", 0.6236, 0.9344, 0.519], ["O", 0.0472, 0.5819, 0.5973], ["O", 0.8368, 0.6596, 0.5958], ["O", 0.776, 0.0675, 0.9831], ["O", 0.997, 0.7446, 0.1259], ["Si", 0.3039, 0.1248, 0.8493], ["Si", 0.2028, 0.0403, 0.5382], ["O", 0.8085, 0.7111, 0.3701], ["O", 0.2053, 0.7498, 0.5524], ["O", 0.5861, 0.6435, 0.7021], ["O", 0.0719, 0.4391, 0.1382], ["Si", 0.541, 0.598, 0.0121], ["O", 0.85, 0.6023, 0.1742], ["O", 0.8743, 0.1593, 0.1705], ["O", 0.4457, 0.2532, 0.5559], ["O", 0.8184, 0.7319, 0.9726], ["O", 0.4763, 0.3092, 0.1048], ["Si", 0.6549, 0.2792, 0.7954], ["O", 0.1642, 0.86, 0.7407], ["Si", 0.5658, 0.4869, 0.4076], ["Si", 0.8261, 0.0438, 0.1093], ["O", 0.1615, 0.9864, 0.4185], ["O", 0.3057, 0.7619, 0.9317], ["O", 0.9139, 0.5233, 0.4206], ["Si", 0.4307, 0.0253, 0.152], ["O", 0.7858, 0.2359, 0.786], ["O", 0.5101, 0.9474, 0.233], ["O", 0.2604, 0.5394, 0.5621], ["O", 0.5821, 0.19, 0.7173], ["O", 0.67, 0.2524, 0.5169], ["O", 0.6608, 0.7833, 0.2018], ["O", 0.5506, 0.6175, 0.3695], ["Hf", 0.9601, 0.6565, 0.3141], ["Si", 0.5213, 0.7741, 0.6818], ["Si", 0.9164, 0.5497, 0.5618], ["O", 0.9697, 0.5658, 0.9831], ["O", 0.5814, 0.5574, 0.1362], ["O", 0.4744, 0.3933, 0.3677], ["O", 0.2663, 0.3501, 0.6752], ["O", 0.9758, 0.8549, 0.6173], ["O", 0.862, 0.4302, 0.6048], ["O", 0.6431, 0.4098, 0.7467], ["O", 0.5564, 0.7381, 0.9929], ["O", 0.7297, 0.9944, 0.1922], ["O", 0.3403, 0.9373, 0.0907], ["Si", 0.1075, 0.2554, 0.9495], ["Hf", 0.4017, 0.2925, 0.2524], ["Hf", 0.6738, 0.7205, 0.8775], ["Si", 0.5716, 0.5035, 0.675], ["O", 0.6353, 0.5597, 0.9149], ["O", 0.5936, 0.839, 0.7789], ["O", 0.2449, 0.1719, 0.5215], ["O", 0.3821, 0.7699, 0.6978], ["O", 0.4114, 0.5643, 0.9726], ["O", 0.7436, 0.9201, 0.5869], ["Si", 0.0449, 0.8783, 0.1039], ["Hf", 0.8767, 0.1172, 0.8611], ["O", 0.9622, 0.0487, 0.3422], ["O", 0.1652, 0.2433, 0.0755], ["Si", 0.9006, 0.6611, 0.0558], ["O", 0.3401, 0.1397, 0.7178], ["Si", 0.1348, 0.3225, 0.1867], ["Si", 0.5668, 0.187, 0.5796], ["O", 0.265, 0.5648, 0.795], ["O", 0.1751, 0.1752, 0.8608], ["O", 0.4387, 0.4804, 0.6905], ["O", 0.6072, 0.4807, 0.5422]]}, "structure_after_r2scan": {"lattice_angstrom": [[11.883, 0.035, -0.023], [0.035, 11.335, -0.201], [-0.023, -0.201, 11.858]], "sites_fractional": [["O", 0.8694, 0.2492, 0.3864], ["Hf", 0.7788, 0.363, 0.4681], ["Si", 0.6481, 0.9084, 0.2475], ["O", 0.2502, 0.364, 0.2429], ["Si", 0.152, 0.6157, 0.5211], ["Si", 0.9445, 0.1844, 0.2922], ["O", 0.1128, 0.9051, 0.2231], ["O", 0.5479, 0.8227, 0.5629], ["O", 0.5121, 0.095, 0.0486], ["O", 0.3883, 0.1325, 0.2306], ["O", 0.6919, 0.4507, 0.3468], ["O", 0.968, 0.9888, 0.7964], ["O", 0.9435, 0.9605, 0.0883], ["Si", 0.4935, 0.2258, 0.998], ["O", 0.9757, 0.2102, 0.9465], ["Si", 0.2772, 0.8934, 0.9796], ["Hf", 0.8543, 0.8123, 0.512], ["Si", 0.2949, 0.6203, 0.9234], ["Hf", 0.6841, 0.6234, 0.252], ["Si", 0.328, 0.2299, 0.6262], ["O", 0.5536, 0.051, 0.5291], ["O", 0.9835, 0.8274, 0.3803], ["O", 0.1083, 0.3902, 0.9211], ["O", 0.6564, 0.9048, 0.3838], ["O", 0.5945, 0.2702, 0.9197], ["Si", 0.0849, 0.4999, 0.0082], ["Si", 0.2663, 0.8276, 0.6486], ["O", 0.307, 0.9893, 0.8861], ["O", 0.2979, 0.947, 0.5849], ["Si", 0.3019, 0.4855, 0.6827], ["O", 0.1103, 0.6181, 0.3909], ["O", 0.1871, 0.5915, 0.0011], ["O", 0.0538, 0.2661, 0.2743], ["O", 0.3775, 0.2158, 0.9265], ["O", 0.1003, 0.0474, 0.6308], ["Si", 0.0579, 0.9412, 0.3438], ["O", 0.1421, 0.887, 0.0074], ["Si", 0.0506, 0.936, 0.6991], ["Si", 0.6224, 0.9294, 0.5144], ["O", 0.0428, 0.5803, 0.5967], ["O", 0.8375, 0.6635, 0.5899], ["O", 0.7809, 0.0625, 0.9906], ["O", 0.9944, 0.7429, 0.1213], ["Si", 0.3025, 0.1253, 0.8508], ["Si", 0.2023, 0.0377, 0.5407], ["O", 0.8121, 0.7067, 0.3664], ["O", 0.2073, 0.7414, 0.5556], ["O", 0.5862, 0.6458, 0.709], ["O", 0.0746, 0.4514, 0.1375], ["Si", 0.5338, 0.5959, 0.0154], ["O", 0.8509, 0.5964, 0.1706], ["O", 0.8786, 0.1672, 0.1727], ["O", 0.4474, 0.2537, 0.5661], ["O", 0.8083, 0.727, 0.978], ["O", 0.4742, 0.3198, 0.1024], ["Si", 0.6501, 0.2777, 0.7952], ["O", 0.1637, 0.8609, 0.7383], ["Si", 0.5701, 0.4913, 0.4073], ["Si", 0.8339, 0.0446, 0.1142], ["O", 0.1605, 0.9813, 0.4223], ["O", 0.3102, 0.7625, 0.931], ["O", 0.9119, 0.5169, 0.4211], ["Si", 0.4393, 0.0297, 0.1456], ["O", 0.78, 0.2371, 0.7971], ["O", 0.5244, 0.953, 0.2181], ["O", 0.2488, 0.5248, 0.5639], ["O", 0.5878, 0.1799, 0.7143], ["O", 0.6664, 0.2501, 0.5175], ["O", 0.6705, 0.7796, 0.1954], ["O", 0.5599, 0.6239, 0.3672], ["Hf", 0.9597, 0.6457, 0.3132], ["Si", 0.5214, 0.7786, 0.6878], ["Si", 0.9151, 0.5481, 0.5602], ["O", 0.9669, 0.5637, 0.9795], ["O", 0.5796, 0.555, 0.1351], ["O", 0.4757, 0.398, 0.3695], ["O", 0.2729, 0.346, 0.6878], ["O", 0.9788, 0.8576, 0.6102], ["O", 0.8585, 0.4295, 0.6039], ["O", 0.6335, 0.407, 0.7406], ["O", 0.5476, 0.7404, 0.0007], ["O", 0.7453, 0.993, 0.2013], ["O", 0.3445, 0.9408, 0.0917], ["Si", 0.104, 0.2516, 0.9503], ["Hf", 0.4021, 0.3043, 0.2469], ["Hf", 0.6625, 0.723, 0.8871], ["Si", 0.5682, 0.5049, 0.6705], ["O", 0.6234, 0.5578, 0.9157], ["O", 0.589, 0.8458, 0.7883], ["O", 0.2497, 0.1699, 0.5275], ["O", 0.3841, 0.7725, 0.6979], ["O", 0.4054, 0.5598, 0.979], ["O", 0.744, 0.9256, 0.5763], ["Si", 0.0502, 0.8758, 0.1053], ["Hf", 0.8708, 0.1142, 0.865], ["O", 0.9739, 0.0531, 0.3349], ["O", 0.1537, 0.24, 0.0774], ["Si", 0.8961, 0.659, 0.0554], ["O", 0.3429, 0.1335, 0.7225], ["Si", 0.1323, 0.33, 0.1855], ["Si", 0.5666, 0.1842, 0.5797], ["O", 0.2691, 0.5648, 0.7959], ["O", 0.1738, 0.1709, 0.862], ["O", 0.436, 0.4907, 0.6735], ["O", 0.6104, 0.4865, 0.5402]]}, "run_times": ["r²SCAN and HSE06 on the channel in our DFT code, 2 runs (3 to 12 atoms): 8 to 30 s each on 16 vCPUs (AMD EPYC, Intel Xeon).", "melt, quench and vibrations of the glass with PET-MAD, 6 runs (105 atoms): 878 to 936 s each on 4 vCPUs (Intel Xeon).", "r²SCAN relaxation of the glass in our DFT code, 6 runs (105 atoms): 92 to 231 s each on 16 vCPUs (AMD EPYC, Intel Xeon).", "levels of the glass in our DFT code, once with HSE06 and twice with dielectric-dependent PBE0, 6 runs (105 atoms): 227 to 608 s each on 16 vCPUs (AMD EPYC, Intel Xeon).", "melt and quench of the film with PET-MAD, 16 runs (132 atoms): 794 to 2,226 s each on 4 vCPUs (AMD EPYC, Intel Xeon).", "relaxation of the sheet on the film with PET-MAD and D3, 16 runs (168 atoms): 414 to 734 s each on 4 vCPUs (AMD EPYC).", "r²SCAN+rVV10 relaxation of the stack in our DFT code, 16 runs (168 atoms): 65 to 199 s each on 16 vCPUs (AMD EPYC, Intel Xeon)."]}